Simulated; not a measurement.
{"formula": "CdAlAsSe", "space_group": "R3m", "property": "point defect", "of": {"defect": "interstitial H"}, "method": {"name": "r²SCAN+rVV10 supercell at one k-point, searched from several starting structures in PBEsol, corrected for its size, and set against HSE06's band edges", "program": "VASP 6.6.1, with our DFT code for the band edges and the permittivity, and pydefect 0.10.1 for the correction", "known_error": "Hydrogen's levels were 0.07 eV from measured ones on average in eight semiconductors; formation energies were 0.5 eV off for Schottky and Frenkel pairs, nearly all in halides, and a like calculation of neutral oxygen vacancies was 0.8 eV off."}, "notes": ["Charges from +1 to −1 were calculated, in a supercell of 48 atoms whose images lie 11.0 Å apart. There, at one mean-value k-point, away from Γ, VASP relaxed eleven defect structures with PBEsol, and then, with r²SCAN+rVV10, the best at each charge that the defect held. A relaxation stops, often at its first step in the second functional, once it is predicted to gain under 4 meV more in the first or 8 meV in the second, and that gain is counted. One that runs out of steps may have up to 50 meV left. The size correction (after Kumagai and Oba) uses a static permittivity of 10.0 to 10.5 by axis.", "H₂ is taken as no richer than at 1000 K and 1 bar, and all else is at 0 K.", "Only its likeliest places were calculated, so a lower one may have been missed. Only the nearest neighbours are listed, so longer bonds may be left out.", "The remaining notes are on the crystal's structure and ground state.", "The gap in r²SCAN+rVV10 is typically 20 to 30% too narrow, by our tests."], "structure": {"cell": {"a": 4.104, "c": 20.663}, "sites": [["Cd", "3a", 0, 0, 0], ["Al", "3a", 0, 0, 0.4935], ["As", "3a", 0, 0, 0.1254], ["Se", "3a", 0, 0, 0.6105]], "relaxed_in": "r²SCAN+rVV10", "starting_structure": "a calculated one, made by putting other elements into a structure from the Materials Project or the Crystallography Open Database and relaxing it with the learned potential PET-OMat"}, "values": {"host_band_gap_eV": 2.01, "stable_charges": [1, -1], "transition_levels": [{"charges": "+1/-1", "above_valence_band_eV": 1.28, "below_conduction_band_eV": 0.73}], "formation_energy_with_fermi_level_at_valence_band_top_eV": {"+1": 0.61, "0": 2.54, "-1": 3.17}, "formation_energy_with_fermi_level_in_mid_gap_eV": 1.62, "growth_for_these_energies": {"favours_the_defect": "most", "chemical_potentials_from_elements_at_0_K_eV": {"H": -0.71}, "in_equilibrium_with": ["H₂ gas at 1000 K and 1 bar"]}}, "ground_state": {"method": "r²SCAN+rVV10", "program": "our DFT code", "energy_above_hull_meV_per_atom": 11, "magnetic_order": "none"}, "notes_on_the_results": {"notes": ["Aligned by the mean electrostatic potential, HSE06's valence-band top lies 0.24 eV below r²SCAN+rVV10's, and its conduction-band bottom 0.14 eV above r²SCAN+rVV10's, whose gap is 1.62 eV with the supercell's settings. Unless it is said below, a deep level stays put while those edges move, so its depth changes by that edge's shift.", "The level (+1/−1) takes more than one electron at once (negative U), and there the charge 0 lies 0.64 eV higher.", "At a charge of +1, it has 1 As at 1.55 Å, and one Cd atom has moved 0.8 Å away from it. At a charge of −1, it has 1 Al at 1.72 Å."]}, "run_times": {"this_property": ["Our DFT code, r²SCAN single point, 2 runs (4 atoms): 6 s (108 k-points) and 7 s (400 k-points) on 4 vCPUs (Intel Xeon 6975P-C).", "Our DFT code, r²SCAN single point with band energies, 3 runs (4 atoms): from 4 s (108 k-points, bands at 3 k-points) to 10 s (108 k-points, bands at 68 k-points) on 4 vCPUs, summing to 21 s.", "Our DFT code, HSE06 single point (4 atoms, 108 k-points): 13 s on 16 vCPUs (AMD EPYC).", "Our DFT code, r²SCAN DFPT Γ-point phonons, permittivity and Born charges with their ground state (4 atoms, 196 k-points, 9×9×9 k-mesh for the density and further k-points of its own for the field's response): 78 s on 4 vCPUs (AMD EPYC).", "pydefect, finite-size charge corrections, 15 runs: 2 to 4 s each on 4 vCPUs, summing to 36 s.", "Its runs, timed or not, include those on the perfect crystal, and any on an element, but not those behind its hull of competing phases."]}}